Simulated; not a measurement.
{"formula": "CsErZnTe3", "space_group": "Cmcm", "property": "orbital make-up of the electronic states", "method": {"name": "r²SCAN+rVV10, with Löwdin's projections of the states", "program": "our DFT code", "known_error": "In our tests on 61 crystals, our DFT code and VASP agreed within 0.05 eV on a centre and 1 point on a share nine times in ten, but another choice of orbitals often changes a share by 10 to 60% of itself, and typically moves a centre by 0.1 eV, or by 0.3 for an early metal's d and 0.7 for a metal's p."}, "notes": ["Our DFT code projects the states on free atoms' orbitals, made orthogonal by Löwdin's method, and our own script averages over energy, so counts and shares are approximate.", "A shell's centre is the mean energy of the middle 80% of its filled states, over all its element's atoms, and its marks are the means around their 10% and 90% points. Its count includes its share of the bonds, so a formally empty shell has one too.", "In our tests against measurement (in arXiv:1505.05245 and arXiv:2007.11150), r²SCAN put the d states of Zn and Cd 1.6 to 3.2 eV too high.", "Energies are from the valence-band top, and states are counted down to −17 eV. A shell may have gaps between its marks, so its centre is a mean and needn't be a level. Weight in a distant band can pull a mark far out, and the centre too.", "The shares of the highest filled and the lowest empty state are means over any states that are degenerate with them. Those within 0.3 eV can differ, since a flatter band nearby can outweigh that state.", "The rest of the states lies in shells that aren't named, such as most elements' outer s, or in no orbital, as between the atoms. Most metals' empty p shells aren't projected on, so their neighbours' counts and shares take in part of that weight.", "The empty d shell of Cs isn't projected on, so the other atoms' shares take in part of that weight.", "The d shell of Er is wide enough to take in part of the neighbours' states, so its weight in the filled states can be too high.", "These states are calculated without spin–orbit coupling, which would split Cs 5p and Te 5p.", "The remaining notes are on the crystal's structure and ground state.", "Er is calculated as trivalent, with its 4f electrons held in the core, so their moment and levels are left out. Its PAW file is pslibrary's, regenerated with an added f projector that was set by agreement with VASP.", "The gap in r²SCAN+rVV10 is typically 20 to 30% too narrow, by our tests.", "With spin–orbit coupling a gap in r²SCAN+rVV10 is usually too narrow, so it needn't be nearer the real one than the gap without.", "The ground state's values with spin–orbit coupling are our DFT code's without it, plus the changes that VASP finds in r²SCAN, since our DFT code can't add it with our PAW files that hold 4f electrons in the core."], "caution": "The crystal's structure or ground state is in some doubt; see the notes after the results.", "values": {"filled_shells": {"Cs 5p": {"electrons_per_atom": 6.0, "centre_eV": -8.62, "lower_mark_eV": -8.8, "upper_mark_eV": -8.5}, "Er 5d": {"electrons_per_atom": 1.9, "centre_eV": null, "lower_mark_eV": null, "upper_mark_eV": -1.3}, "Zn 3d": {"electrons_per_atom": 10.0, "centre_eV": -7.0, "lower_mark_eV": -7.1, "upper_mark_eV": -6.9}, "Te 5s": {"electrons_per_atom": 1.8, "centre_eV": -10.68, "lower_mark_eV": -11.3, "upper_mark_eV": -8.3}, "Te 5p": {"electrons_per_atom": 4.9, "centre_eV": -2.0, "lower_mark_eV": -3.9, "upper_mark_eV": -0.8}}, "shares_within_0.3_eV_of_the_valence_band_top_percent": {"Te 5p": 95, "Er 5d": 2, "Zn 3d": 1, "the rest": 2}, "shares_within_0.3_eV_of_the_conduction_band_bottom_percent": {"Er 5d": 60, "Te 5p": 10, "Te 5s": 1, "the rest": 30}, "shares_of_the_highest_filled_state_percent": {"Te 5p": 97, "Zn 3d": 1, "the rest": 1}, "shares_of_the_lowest_empty_state_percent": {"Er 5d": 52, "Te 5p": 8, "Te 5s": 2, "the rest": 38}}, "structure": {"cell": {"a": 4.353, "b": 16.746, "c": 11.537}, "sites": [["Cs", "4c", 0, 0.2552, 0.25], ["Er", "4a", 0, 0, 0], ["Zn", "4c", 0, 0.5402, 0.25], ["Te", "4c", 0, 0.942, 0.25], ["Te", "8f", 0, 0.3779, 0.5555]], "relaxed_in": "r²SCAN+rVV10", "starting_structure": "a measured one from the Crystallography Open Database"}, "ground_state": {"method": "r²SCAN+rVV10", "program": "our DFT code", "energy_above_hull_meV_per_atom": 0, "magnetic_order_without_4f_moments": "none"}, "notes_on_the_results": {"notes": ["Part of Er 5d lies far down, among the s bands, which pull its lower mark down to −9.8 eV, and can pull its centre too, which comes out at −2.94 eV, so neither is given as a value.", "The highest energy at which Cs 5p holds most of the states is −8.42 eV, and the next band begins 1.30 eV above that.", "The remaining notes are on the crystal's structure and ground state.", "The ground state's band edges weren't searched for again with spin–orbit coupling, so its gap with that may be too wide."]}, "run_times": {"this_property": ["Our DFT code, r²SCAN+rVV10 single point with density of states (12 atoms, 108 k-points, 845-point k-mesh for the density of states): 46 s on 16 vCPUs (AMD EPYC)."]}}